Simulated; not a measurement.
{"material": "amorphous Si₀.₈Ta₀.₂O₁.₂₈N₀.₅₅ on GaN", "family": "amorphous insulators on GaN and silicon carbide", "design": {"channel": "GaN", "host": "Si", "guest": "Ta", "share": 0.2, "nitrogen": 0.3}, "what": "one cell of amorphous Si₀.₈Ta₀.₂O₁.₂₈N₀.₅₅", "formula": "Ta8N22O51Si32", "method": "Quenched from the melt with the learned potential PET-MAD, which also gave the vibrations, and relaxed with its cell in r²SCAN (our DFT code). The gap with vibrations is from one snapshot, so its difference from the gap at rest is noisy. A gap is at Γ. It passes over one filled level for every 20 anions, and up to as many empty ones that are spread over fewer than ten atoms. The optical permittivity is from r²SCAN in VASP.", "check_against_measurements": {"summary": "Barriers for holes were compared with 18 photoemission values from three groups, mostly of simple oxides on GaN. A change of insulator within one group's values was 0.63 eV off, against 1.03 eV for predicting no change, but among the metal oxides alone it was hardly better than predicting no change. Barriers for electrons failed the same check (1.6 eV off, no better than no change), and oxynitrides, the interface's own dipole and the other properties are unchecked.", "properties": {"barrier for holes": {"bar": "missed, with an error in a change of 0.63 eV, where 0.5 was allowed and predicting no change gives 1.03", "least_change_taken_as_resolved": "0.65 eV"}}, "failed": {"barrier for electrons": "an error in a change of 1.63 eV, against a bar of 0.50 and 1.60 for predicting no change"}}, "known_limit": "Against 12 measured cases on GaN and SiC, ten of this method's conduction edges were within about 0.8 eV, as often high as low. MgO's was about 3 eV too low, and that of an oxide of Al and Ti 1.5 eV too high. So a change in the barrier for electrons between insulators was no better than predicting none.", "caveats": ["By our own rule, a cell is partly crystallised if its cations' strongest Bragg peak is over half a perfect crystal's. Glassy ones have 0.15 to 0.4 of it, and some lie between.", "The hybrid's gaps of these glasses can miss those of real films by about 2 eV either way. Silica's is 9.9 eV against a measured 8.9 (Afanas'ev and Stesmans, 2000), and MgO's barriers on GaN are 2.3 eV for holes and 0.1 for electrons, against a measured 1.2 and 2.8 (Supardan and colleagues, 2019)."], "quench_ps": 13.8, "partly_crystallised": false, "density_g_cm3": 3.6, "optical_permittivity_zz": 2.979, "gap_ev": {"r2scan": 4.024, "hse06": 5.004, "dielectric_dependent_pbe0": 6.523, "dielectric_dependent_pbe0_with_vibrations": 6.417}, "cations": {"Si": {"anions_around": 3.969, "median_bond_angstrom": 1.642}, "Ta": {"anions_around": 5.0, "median_bond_angstrom": 1.968}}, "largest_force_left_ev_angstrom": 0.041, "structure_from_learned_potential": {"lattice_angstrom": [[11.711, 0.0, 0.0], [0.0, 11.711, 0.0], [0.0, 0.0, 11.711]], "sites_fractional": [["O", 0.1917, 0.9318, 0.9248], ["O", 0.6905, 0.1882, 0.3009], ["O", 0.2621, 0.7304, 0.0745], ["Si", 0.2129, 0.4936, 0.429], ["N", 0.9335, 0.1949, 0.363], ["Ta", 0.94, 0.0804, 0.2619], ["Si", 0.598, 0.1012, 0.3585], ["O", 0.5781, 0.7104, 0.9237], ["Ta", 0.4243, 0.4061, 0.3152], ["O", 0.8631, 0.5482, 0.2219], ["O", 0.0072, 0.5356, 0.6508], ["O", 0.6361, 0.353, 0.6956], ["N", 0.5899, 0.2129, 0.0987], ["N", 0.4989, 0.8753, 0.0614], ["O", 0.3577, 0.0679, 0.5784], ["Si", 0.6741, 0.6791, 0.3804], ["Si", 0.0618, 0.1248, 0.8156], ["Ta", 0.6381, 0.8825, 0.9406], ["O", 0.546, 0.1451, 0.6676], ["Si", 0.4231, 0.6093, 0.4144], ["O", 0.6811, 0.7978, 0.3091], ["Si", 0.8996, 0.2996, 0.9083], ["Si", 0.6553, 0.2835, 0.2034], ["Si", 0.5804, 0.5792, 0.9734], ["O", 0.1648, 0.0952, 0.7254], ["N", 0.2497, 0.3841, 0.3378], ["O", 0.7608, 0.3629, 0.1535], ["O", 0.6153, 0.58, 0.6632], ["Si", 0.074, 0.229, 0.0611], ["O", 0.061, 0.9882, 0.3125], ["N", 0.7706, 0.1628, 0.7457], ["O", 0.0723, 0.5028, 0.4352], ["Si", 0.137, 0.6788, 0.1103], ["O", 0.6722, 0.5547, 0.3186], ["N", 0.8754, 0.7129, 0.8432], ["O", 0.1191, 0.5443, 0.0784], ["Ta", 0.4111, 0.7435, 0.0137], ["N", 0.8487, 0.8638, 0.4536], ["Si", 0.8895, 0.2933, 0.4556], ["N", 0.9838, 0.3297, 0.565], ["O", 0.84, 0.4052, 0.3912], ["Si", 0.0689, 0.447, 0.5667], ["N", 0.3509, 0.7698, 0.8621], ["O", 0.755, 0.803, 0.0362], ["O", 0.6853, 0.7911, 0.6136], ["Si", 0.1801, 0.7412, 0.3675], ["Si", 0.8286, 0.029, 0.7694], ["Si", 0.4522, 0.1659, 0.5694], ["Si", 0.5807, 0.7009, 0.6029], ["N", 0.2958, 0.9088, 0.7147], ["O", 0.2359, 0.8714, 0.3627], ["O", 0.5938, 0.2285, 0.8725], ["Si", 0.4245, 0.8414, 0.7541], ["O", 0.0588, 0.7426, 0.4362], ["Si", 0.809, 0.5282, 0.347], ["Si", 0.3588, 0.4157, 0.5943], ["O", 0.788, 0.2559, 0.5434], ["N", 0.1301, 0.1464, 0.949], ["O", 0.3807, 0.2802, 0.5887], ["O", 0.1206, 0.7664, 0.7848], ["O", 0.0308, 0.7488, 0.0518], ["O", 0.1355, 0.6976, 0.2447], ["O", 0.2302, 0.1246, 0.3422], ["O", 0.5174, 0.0428, 0.2608], ["Si", 0.2341, 0.0521, 0.975], ["Si", 0.7527, 0.9081, 0.3569], ["O", 0.435, 0.5643, 0.2788], ["O", 0.5319, 0.9063, 0.8088], ["O", 0.3822, 0.2585, 0.2389], ["N", 0.9203, 0.7499, 0.6204], ["O", 0.5845, 0.4898, 0.8692], ["Ta", 0.5004, 0.048, 0.1003], ["O", 0.5151, 0.1675, 0.4471], ["Si", 0.8128, 0.8474, 0.5964], ["O", 0.4659, 0.7535, 0.657], ["Ta", 0.8801, 0.7102, 0.9981], ["N", 0.5465, 0.6818, 0.46], ["N", 0.2186, 0.4472, 0.5731], ["Ta", 0.864, 0.2975, 0.6873], ["O", 0.7605, 0.9388, 0.8469], ["O", 0.8253, 0.9733, 0.6447], ["O", 0.8142, 0.9767, 0.2528], ["O", 0.676, 0.5527, 0.0687], ["Si", 0.6348, 0.2178, 0.7421], ["O", 0.1605, 0.0006, 0.5239], ["N", 0.9821, 0.2428, 0.796], ["Si", 0.7933, 0.4925, 0.1147], ["N", 0.2744, 0.637, 0.4191], ["Si", 0.0241, 0.4931, 0.9879], ["O", 0.979, 0.1437, 0.1182], ["O", 0.5732, 0.3664, 0.2752], ["O", 0.1665, 0.2521, 0.1601], ["O", 0.802, 0.2214, 0.9728], ["O", 0.9624, 0.0266, 0.8145], ["Si", 0.2274, 0.84, 0.8249], ["Si", 0.9261, 0.7387, 0.4729], ["Si", 0.6665, 0.1811, 0.9813], ["Si", 0.2422, 0.0189, 0.6354], ["O", 0.6659, 0.9977, 0.4193], ["Si", 0.5668, 0.4704, 0.7335], ["N", 0.887, 0.5407, 0.0147], ["N", 0.4249, 0.4708, 0.4733], ["O", 0.8334, 0.3902, 0.8225], ["O", 0.4572, 0.5875, 0.0386], ["N", 0.3514, 0.0751, 0.0407], ["O", 0.0542, 0.5482, 0.8657], ["Ta", 0.9972, 0.6661, 0.7502], ["Si", 0.1785, 0.9997, 0.3858], ["O", 0.4302, 0.4598, 0.706], ["N", 0.0049, 0.3457, 0.0036], ["Si", 0.2483, 0.2493, 0.2736], ["N", 0.819, 0.6454, 0.4303], ["N", 0.6364, 0.0382, 0.9941]]}, "structure_after_r2scan": {"lattice_angstrom": [[11.459, -0.158, -0.364], [-0.158, 11.519, 0.25], [-0.364, 0.25, 12.146]], "sites_fractional": [["O", 0.2049, 0.9283, 0.924], ["O", 0.6546, 0.2142, 0.3108], ["O", 0.2688, 0.7302, 0.0774], ["Si", 0.2053, 0.4981, 0.418], ["N", 0.9253, 0.2029, 0.3626], ["Ta", 0.9329, 0.0914, 0.2638], ["Si", 0.5835, 0.101, 0.359], ["O", 0.5734, 0.7032, 0.9175], ["Ta", 0.4264, 0.4233, 0.3061], ["O", 0.8483, 0.5562, 0.2275], ["O", 0.0327, 0.5328, 0.6558], ["O", 0.6431, 0.3538, 0.6971], ["N", 0.6034, 0.1993, 0.093], ["N", 0.5083, 0.8607, 0.0542], ["O", 0.3455, 0.0659, 0.5919], ["Si", 0.6687, 0.684, 0.3878], ["Si", 0.0663, 0.1224, 0.8242], ["Ta", 0.6395, 0.877, 0.9328], ["O", 0.5482, 0.1419, 0.6656], ["Si", 0.4206, 0.6199, 0.4112], ["O", 0.6739, 0.8049, 0.3142], ["Si", 0.91, 0.3033, 0.9017], ["Si", 0.6401, 0.2905, 0.1934], ["Si", 0.5778, 0.5681, 0.9638], ["O", 0.1619, 0.0909, 0.7346], ["N", 0.2458, 0.4012, 0.323], ["O", 0.7632, 0.3577, 0.1598], ["O", 0.6232, 0.5859, 0.6661], ["Si", 0.0846, 0.2221, 0.0631], ["O", 0.0469, 0.991, 0.3249], ["N", 0.7748, 0.1615, 0.7471], ["O", 0.0639, 0.5062, 0.4333], ["Si", 0.1411, 0.6851, 0.1158], ["O", 0.6557, 0.5593, 0.3277], ["N", 0.8643, 0.6899, 0.8333], ["O", 0.1273, 0.5456, 0.095], ["Ta", 0.4128, 0.728, 0.0112], ["N", 0.8499, 0.871, 0.4584], ["Si", 0.8827, 0.2917, 0.4583], ["N", 0.9839, 0.3316, 0.565], ["O", 0.826, 0.4061, 0.3956], ["Si", 0.0759, 0.4494, 0.5637], ["N", 0.3463, 0.7555, 0.8615], ["O", 0.7646, 0.7933, 0.0231], ["O", 0.6889, 0.8019, 0.6156], ["Si", 0.1764, 0.7521, 0.3682], ["Si", 0.8309, 0.0259, 0.7686], ["Si", 0.4491, 0.1558, 0.5675], ["Si", 0.5811, 0.7088, 0.6055], ["N", 0.2829, 0.8971, 0.7153], ["O", 0.2331, 0.8852, 0.3794], ["O", 0.5966, 0.2199, 0.8674], ["Si", 0.4162, 0.8306, 0.7534], ["O", 0.0548, 0.7449, 0.4303], ["Si", 0.7977, 0.532, 0.3481], ["Si", 0.3694, 0.4137, 0.576], ["O", 0.7869, 0.2476, 0.5461], ["N", 0.1359, 0.1398, 0.9572], ["O", 0.3899, 0.2784, 0.5685], ["O", 0.1026, 0.7708, 0.8002], ["O", 0.035, 0.7492, 0.0426], ["O", 0.1369, 0.7218, 0.2415], ["O", 0.2175, 0.1365, 0.3599], ["O", 0.518, 0.0342, 0.2557], ["Si", 0.2449, 0.0469, 0.9796], ["Si", 0.7485, 0.9172, 0.3616], ["O", 0.4263, 0.5906, 0.2782], ["O", 0.5228, 0.9056, 0.8082], ["O", 0.3875, 0.2597, 0.2728], ["N", 0.9259, 0.7456, 0.6182], ["O", 0.5835, 0.4829, 0.8627], ["Ta", 0.5165, 0.0308, 0.0997], ["O", 0.4962, 0.1361, 0.4493], ["Si", 0.822, 0.8521, 0.5967], ["O", 0.4643, 0.7517, 0.6593], ["Ta", 0.8827, 0.6987, 0.9844], ["N", 0.5452, 0.6927, 0.466], ["N", 0.2261, 0.4427, 0.5552], ["Ta", 0.8703, 0.2996, 0.6847], ["O", 0.7547, 0.9313, 0.8351], ["O", 0.8455, 0.9753, 0.6492], ["O", 0.7995, 0.9897, 0.2555], ["O", 0.6819, 0.5484, 0.0565], ["Si", 0.6376, 0.2147, 0.7434], ["O", 0.1416, 0.0041, 0.5331], ["N", 0.9906, 0.2445, 0.7968], ["Si", 0.7968, 0.4893, 0.1191], ["N", 0.2709, 0.6431, 0.417], ["Si", 0.0352, 0.4908, 0.9999], ["O", 0.9853, 0.1424, 0.1236], ["O", 0.552, 0.3931, 0.216], ["O", 0.1829, 0.2473, 0.1603], ["O", 0.8095, 0.2283, 0.9669], ["O", 0.963, 0.0234, 0.8297], ["Si", 0.224, 0.8346, 0.8296], ["Si", 0.9256, 0.7423, 0.4757], ["Si", 0.6742, 0.1758, 0.9786], ["Si", 0.2288, 0.016, 0.6442], ["O", 0.6685, 0.0062, 0.421], ["Si", 0.5732, 0.4702, 0.7301], ["N", 0.8965, 0.5306, 0.0274], ["N", 0.4351, 0.4746, 0.4609], ["O", 0.8473, 0.3971, 0.8116], ["O", 0.4559, 0.5667, 0.0271], ["N", 0.3671, 0.0728, 0.044], ["O", 0.0592, 0.5495, 0.8806], ["Ta", 0.9936, 0.6556, 0.753], ["Si", 0.1666, 0.0074, 0.402], ["O", 0.4356, 0.4558, 0.6903], ["N", 0.0206, 0.3418, 0.9995], ["Si", 0.2475, 0.2558, 0.2838], ["N", 0.8164, 0.6473, 0.4301], ["N", 0.6484, 0.0291, 0.9923]]}, "run_times": ["r²SCAN and HSE06 on the channel's crystal in our DFT code (4 atoms): 11 s on 16 vCPUs (Intel Xeon).", "melt, quench and vibrations of the glass with PET-MAD, 6 runs (113 atoms): 2,374 to 2,473 s each on 4 vCPUs (AMD EPYC).", "r²SCAN relaxation of the glass in our DFT code, 6 runs (113 atoms): 120 to 765 s each on 16 vCPUs (AMD EPYC, Intel Xeon).", "levels of the glass in our DFT code, once with HSE06 and twice with dielectric-dependent PBE0, 6 runs (113 atoms): 198 to 462 s each on 16 vCPUs (AMD EPYC, Intel Xeon).", "melt and quench of the insulator on the channel with PET-MAD, 10 runs (303 atoms): 1,534 to 1,923 s each on 16 vCPUs (AMD EPYC, Intel Xeon).", "r²SCAN relaxation of the stack in our DFT code, 10 runs (393 atoms): 356 to 1,031 s each on 16 vCPUs (AMD EPYC, Intel Xeon)."]}